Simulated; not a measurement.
{"formula": "K2TcO2F4", "space_group": "C2/m", "property": "magnetic ground state among collinear orders", "method": {"name": "r²SCAN", "program": "dft", "known_error": "On insulators without a U in our tests, it told rightly whether a magnet has a net moment or is an antiferromagnet in 124 of 135, missed measured ordered moments by 0.4 μB on average, and gave an order to 9 of 22 that really have none. Its competing phases and elements may have used any of our builds. Put on one zero, their energies agreed within 0.13 meV per atom in nine of ten, but about one magnetic run in fifty ended in another state."}, "notes": ["The moments are spins alone, and a site's is that within a sphere whose radius is about 0.4 of its atom's shortest bond. That holds only a third to three quarters of a 4d or 5d ion's spin."], "caution": "Some of these results are doubtful; see the notes after them.", "structure": {"cell": {"a": 9.862, "b": 5.82, "c": 4.642, "beta": 91.85}, "sites": [["K", "4i", 0.3346, 0, 0.699], ["Tc", "2a", 0, 0, 0], ["O", "4i", 0.1421, 0, 0.2346], ["F", "8j", 0.0841, 0.2441, 0.7792]], "relaxed_in": "r²SCAN", "starting_structure": "a calculated one from the Alexandria database"}, "values": {"magnetic_order": "antiferromagnetic", "kind_of_order_is_decided_in_this_method": true, "net_moment_μB_per_formula_unit": 0.0, "site_moments_μB": {"Tc": [0.54, -0.54], "O": [0.07, -0.07], "F": [0.05, -0.05]}, "list_of_orders": [{"order": "the ground state's order (spins opposed in none of the Tc–Tc pairs at 4.64 Å and half at 5.73 Å)", "energy_meV_per_magnetic_atom": -0.8}, {"order": "spins opposed in all of the Tc–Tc pairs at 4.64 Å and half at 5.73 Å", "energy_meV_per_magnetic_atom": -0.6}, {"order": "parallel spins", "energy_meV_per_magnetic_atom": 0}, {"order": "spins opposed in none of the Tc–Tc pairs at 4.64 Å and all at 5.73 Å", "energy_meV_per_magnetic_atom": 0.0}]}, "ground_state": {"method": "r²SCAN", "program": "dft", "energy_above_hull_meV_per_atom": 47}, "notes_on_the_results": {"notes": ["By their coarse meshes of k-points, the list's energies can be several meV off.", "Spins are parallel out to 4.64 Å, and opposed in half of the Tc–Tc pairs at 5.73 Å and in all at 5.82 Å. The spins form alternating (110) layers, 5.0 Å apart.", "This is the lowest state found from seven collinear starts. The list's distances and energies, per Tc, are from rougher runs with fewer k-points, on the structure relaxed from parallel spins. With the full k-points, and relaxed only where that promised a gain, this state lies 0.8 meV per Tc below parallel spins. Relaxing this order promised next to no gain, so its structure is the one to which the parallel start relaxed. The list leaves out further states, from +0.2 up.", "Without a U, the gap in r²SCAN of a compound with moments on an open d shell can be several times too narrow."]}}